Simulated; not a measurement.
{"formula": "Pd6Au5Ga", "space_group": "Immm", "property": "electric field gradients and quadrupole couplings", "method": {"name": "r²SCAN", "program": "our DFT code", "known_error": "These runs use's own PAW data, which differ from the ground state's."}, "notes": ["The gradients are for atoms at rest. Vzz is the tensor's principal value of largest size. A coupling is the size of eQVzz/h, for the isotope's tabulated quadrupole moment Q (Stone, IAEA, INDC(NDS)-0833, 2021). A site's number counts its element's sites in the structure's order.", "Spin–orbit coupling is left out, which can move the gradients at and beside Au. In our tests it moved some heavy elements' by next to nothing, and Bi's in Bi₂Se₃ by over half."], "caution": "Some of these results are doubtful; see the notes after them.", "values": {"sites": {"Pd1": {"Vzz_1e21_V_per_m2": -3.75, "asymmetry": 0.4, "isotope": "105Pd", "quadrupole_coupling_size_MHz": 59.8, "highest_NQR_line_MHz": 17.4}, "Pd2": {"Vzz_1e21_V_per_m2": 3.43, "asymmetry": 0.02, "isotope": "105Pd", "quadrupole_coupling_size_MHz": 54.7, "highest_NQR_line_MHz": 16.4}, "Au1": {"Vzz_1e21_V_per_m2": -4.58, "asymmetry": 0.34, "Vzz_axis": "along c", "isotope": "197Au", "quadrupole_coupling_size_MHz": 60.6, "highest_NQR_line_MHz": 30.9}, "Au2": {"Vzz_1e21_V_per_m2": 2.57, "asymmetry": 0.06, "Vzz_axis": "along b", "isotope": "197Au", "quadrupole_coupling_size_MHz": 34.0, "highest_NQR_line_MHz": 17.0}, "Au3": {"Vzz_1e21_V_per_m2": -4.75, "asymmetry": 0.26, "Vzz_axis": "along a", "isotope": "197Au", "quadrupole_coupling_size_MHz": 62.9, "highest_NQR_line_MHz": 31.8}, "Ga": {"Vzz_1e21_V_per_m2": 1.67, "asymmetry": 0.24, "isotope": "69Ga", "quadrupole_coupling_size_MHz": 6.93, "highest_NQR_line_MHz": 3.5}}}, "structure": {"cell": {"a": 4.357, "b": 6.835, "c": 12.87}, "sites": [["Pd", "4g", 0, 0.2823, 0], ["Pd", "8l", 0, 0.2315, 0.3428], ["Au", "2b", 0, 0.5, 0.5], ["Au", "4i", 0, 0, 0.1596], ["Au", "4j", 0.5, 0, 0.3172], ["Ga", "2c", 0.5, 0.5, 0]], "relaxed_in": "r²SCAN", "starting_structure": "a calculated one from the Alexandria database"}, "ground_state": {"method": "r²SCAN", "program": "our DFT code", "energy_above_hull_meV_per_atom": 0, "magnetic_order": "none"}, "notes_on_the_results": {"notes": ["By Löwdin's projections in our DFT code, Au1's d orbitals hold 9.74 electrons, and dxy + dx²−y² − (dxz + dyz)/2 − dz² is 0.00, with z along the axis of Vzz; Au2's d orbitals hold 9.75 electrons, and dxy + dx²−y² − (dxz + dyz)/2 − dz² is 0.00, with z along the axis of Vzz; Au3's d orbitals hold 9.73 electrons, and dxy + dx²−y² − (dxz + dyz)/2 − dz² is +0.02, with z along the axis of Vzz. These counts move charge from anions to cations, so they compare only between sites with like neighbours, and to about 0.03 electron. A positive imbalance makes Vzz more positive, but uneven p orbitals, which aren't counted, often outweigh it.", "The gradient at Pd1 and Pd2 is what is left of large parts that cancel. In our repeats of gradients over 0.3 × 10²¹ V/m² that passed our other checks, our DFT code's and VASP's sizes differed by over a quarter at 3 of 36 sites of Pd.", "The gradient at Au1, Au2 and Au3 is less sure than the known error says. Those of linear gold(I) were 11 to 38% too small, and those of square-planar gold(III) up to 1.9 mm/s off, most of all where the measured one is near zero.", "At Pd1, Pd2 and Ga, a coarser mesh of k-points may change the gradient by up to a quarter, or by 0.04 × 10²¹ V/m² where it is small."]}, "run_times": {"this_property": ["Our DFT code, r²SCAN single point with electric field gradients (12 atoms, 1,024 k-points): 76 s on 4 vCPUs (Intel Xeon).", "Our DFT code, r²SCAN single point with electric field gradients on a coarser k-mesh as a check (12 atoms, 480 k-points): 42 s on 4 vCPUs (Intel Xeon).", "Our DFT code, r²SCAN single point (12 atoms, 480 k-points): 17 s on 16 vCPUs (AMD EPYC).", "Together these used 12 vCPU-minutes."]}}